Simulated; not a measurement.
{"formula": "Sr2Bi2Ti2OF2", "space_group": "I4/mmm", "property": "orbital make-up of the electronic states", "method": {"name": "r²SCAN, with Löwdin's projections of the states", "program": "our DFT code", "known_error": "In our tests on 61 crystals, our DFT code and VASP agreed within 0.05 eV on a centre and 1 point on a share nine times in ten, but another choice of orbitals often changes a share by 10 to 60% of itself, and typically moves a centre by 0.1 eV, or by 0.3 for an early metal's d and 0.7 for a metal's p."}, "notes": ["Our DFT code projects the states on free atoms' orbitals, made orthogonal by Löwdin's method, and our own script averages over energy, so counts and shares are approximate.", "A shell's centre is the mean energy of the middle 80% of its filled states, over all its element's atoms, and its marks are the means around their 10% and 90% points. Its count includes its share of the bonds, so a formally empty shell has one too.", "What a shell has below the lowest energy that is counted, as in the 2s bands of N, O and F, is left out, so its count can be short.", "Energies are from the Fermi level, and states are counted down to −12 eV, or −17 for Bi 6s. A shell may have gaps between its marks, so its centre is a mean and needn't be a level. Weight in a distant band can pull a mark far out, and the centre too.", "Densities of states are of both spins, and are converged to about 5%, except beside narrow peaks and in dips. Those at the Fermi level are averaged over about 0.1 eV, so beside a steep edge they take in its tail.", "The rest of the states lies in shells that aren't named, such as most elements' outer s, or in no orbital, as between the atoms. Most metals' empty p shells aren't projected on, so their neighbours' counts and shares take in part of that weight.", "The empty d shell of Sr is projected on for the shares, and not for the counts.", "The d shell of Sr is wide enough to take in part of the neighbours' states, so its weight at the Fermi level can be too high.", "These states are calculated without spin–orbit coupling, which would split Bi 6p.", "The remaining notes are on the crystal's structure and ground state.", "Without a U, r²SCAN can turn an insulating oxide or halide with moments into a metal.", "r²SCAN can give a metal moments that are too large, or that the real one lacks, and can choose the wrong order."], "caution": "Some of these results are doubtful; see the notes after them.", "values": {"filled_shells": {"Bi 6s": {"electrons_per_atom": 1.8, "centre_eV": -11.23, "lower_mark_eV": -11.6, "upper_mark_eV": -9.6}, "Bi 6p": {"electrons_per_atom": 4.2, "centre_eV": -2.59, "lower_mark_eV": -4.1, "upper_mark_eV": -1.2}, "Ti 3d": {"electrons_per_atom": 2.7, "centre_eV": -2.39, "lower_mark_eV": -6.6, "upper_mark_eV": -0.6}, "O 2p": {"electrons_per_atom": 5.0, "centre_eV": -6.18, "lower_mark_eV": -7.3, "upper_mark_eV": -4.7}, "F 2p": {"electrons_per_atom": 5.8, "centre_eV": -7.17, "lower_mark_eV": -7.6, "upper_mark_eV": -6.6}}, "states_at_the_fermi_level_per_eV_per_atom": 0.059, "mean_states_per_eV_per_atom_in_ranges_from_the_fermi_level": {"−1.5 to 0 eV": 0.29, "−0.3 to 0 eV": 0.051, "0 to 0.3 eV": 0.3, "0 to 1.5 eV": 0.56}, "shares_at_the_fermi_level_percent": {"Ti 3d": 60, "Bi 6p": 27, "Sr 4d": 4, "O 2p": 1, "Bi 6s": 1, "the rest": 6}, "states_at_the_fermi_level_per_eV_per_atom_of_its_element": {"Sr 4d": 0.012, "Bi 6s": 0.002, "Bi 6p": 0.072, "Ti 3d": 0.16, "O 2p": 0.008, "F 2p": 0.001}}, "structure": {"cell": {"a": 4.135, "c": 21.482}, "sites": [["Sr", "4e", 0, 0, 0.1856], ["Bi", "4e", 0, 0, 0.4022], ["Ti", "4c", 0, 0.5, 0], ["O", "2a", 0, 0, 0], ["F", "4d", 0, 0.5, 0.25]], "relaxed_in": "r²SCAN", "starting_structure": "a calculated one from the Materials Project"}, "ground_state": {"method": "r²SCAN", "program": "our DFT code", "energy_above_hull_meV_per_atom": 0, "magnetic_order": "antiferromagnetic"}, "notes_on_the_results": {"notes": ["Averaged over about 0.1 eV, the curve that gives the ranges' means has 0.129 at its own Fermi level, so the figures at the Fermi level depend much on how the states are smeared and sampled.", "Within 1.5 eV of the Fermi level the density of states, per eV and atom and averaged over about 0.1 eV, is highest (0.95) at +1.35 eV. Within 1.5 eV of the Fermi level it is lowest (0.042) at −0.10 eV.", "The remaining notes are on the crystal's structure and ground state.", "In its magnetic order, a distortion strains the crystal by up to 0.8% and shifts atoms by up to 0.06 Å, which is averaged out in the structure that is given.", "Spin–orbit coupling takes the ground state's density of states at the Fermi level from 0.06 to 0.00 per eV per atom."]}, "run_times": {"this_property": ["Our DFT code, r²SCAN single point with density of states, 2 runs (18 atoms, 405 k-points, 2,048-point k-mesh for the density of states, spin-polarised): 5.2 to 10 min each on 16 vCPUs (AMD EPYC).", "Of these, the runs added for the analysis of the shells used 83 vCPU-minutes.", "Of these, the runs added for the analysis of the Fermi level used 2.7 vCPU-hours."]}}